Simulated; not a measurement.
{"formula": "CaMgGe", "space_group": "Pnma", "property": "point defect", "of": {"defect": "Al on Mg's site"}, "method": {"name": "HSE06 supercell at one k-point, with the atoms held where r²SCAN left them after a search in PBEsol, and corrected for its size", "program": "VASP 6.6.1, with our DFT code for the band gap and the permittivities, and pydefect 0.10.1 for the correction", "known_error": "Twenty donors' levels were 0.13 eV from measured ones on average, but the eight deeper than 0.1 eV were 0.3 off and the worst 1.2."}, "notes": ["Charges from +1 to −1 were calculated, in a supercell of 48 atoms whose images lie 11.2 Å apart. There, at one mean-value k-point, away from Γ, VASP relaxed eight defect structures with PBEsol, and then, with r²SCAN, the best at each charge that the defect held. A relaxation stops, often at its first step in the second functional, once it is predicted to gain under 4 meV more in the first or 8 meV in the second, and that gain is counted. One that runs out of steps may have up to 50 meV left. The size correction (after Kumagai and Oba) uses a static permittivity of 24 to 28 by axis, from our DFT code's perturbation theory with r²SCAN. That functional gives this crystal a direct gap of only 0.28 eV, so the permittivity is a rough one, from a coarse k-mesh that avoids the points of high symmetry.", "Only the nearest neighbours are listed, so longer bonds may be left out.", "A shallow level's depth isn't the hybrid's own, since the model takes its mass and permittivity from the study in r²SCAN."], "caution": "Some of these results are doubtful; see the notes after them.", "values": {"host_band_gap_eV": 0.29, "stable_charges": [1, 0], "further_charges_may_be_stable": true, "transition_levels": [{"charges": "+1/0", "above_valence_band_eV": 0.28, "below_conduction_band_eV": 0.01, "kind": "shallow donor"}]}, "structure": {"cell": {"a": 7.5, "b": 4.439, "c": 8.33}, "sites": [["Ca", "4c", 0.0197, 0.25, 0.1805], ["Mg", "4c", 0.1428, 0.25, 0.5634], ["Ge", "4c", 0.2691, 0.25, 0.8856]], "relaxed_in": "r²SCAN", "starting_structure": "a calculated one from the Materials Project"}, "ground_state": {"method": "r²SCAN", "program": "our DFT code", "energy_above_hull_meV_per_atom": 0, "magnetic_order": "none"}, "notes_on_the_results": {"notes": ["VASP then ran HSE06 on two of the defect's structures and on the perfect cell, with the atoms held. Those are the states that were stable in r²SCAN or might become so, and the hybrid hasn't tested any other charge. The valence-band top is the perfect cell's highest level, moved by r²SCAN's step from its k-point to the true top, and the gap of 0.3 eV is HSE06's by our DFT code.", "As the Fermi level rises through the gap, the defect's charge goes from +1 to 0. (+1/0) is shallow: no deeper state of its electron was found, and a hydrogen-like model with a calculated band mass of 0.6 free-electron masses binds it by roughly 0.012 eV. No negative state was found to be stable in the gap.", "Counting from the valence-band top, the study from r²SCAN's energies, in the same gap, has (+1/0) shallow, about 0.012 eV from the conduction-band bottom by a hydrogen-like model.", "At a charge of +1, it has 4 Ge at 2.64 to 2.77 Å, 2 Mg at 3.24 to 3.27 Å and 3 Ca at 3.31 Å, where Mg had 4 Ge at 2.75 to 2.85 Å, 2 Mg at 3.26 Å and 3 Ca at 3.31 Å.", "In HSE06 some of the charge is in a band at a charge of 0, so that state is left out.", "At a charge of −1 the extra electrons spread widely from each of the search's usual starting structures that settled in PBEsol, whose conduction band lies too low. So four distorted starting structures were relaxed again at a k-point where that band lies 0.24 eV higher. None gave a settled structure with those electrons localised in the gap. A DX centre isn't ruled out.", "These further numbers aren't settled. A state at a charge of 0 isn't counted, since some of the charge is in a band. If it is counted, then by HSE06's own states, at +1 and 0, (+1/0) lies 0.01 eV inside the conduction band. The energy of so spread an electron depends on the cell. At its one k-point, the perfect crystal's lowest empty level lies 0.30 eV above the conduction-band bottom, and the electron gains up to 0.12 eV by exchange with itself.", "The remaining notes are on the crystal's structure and ground state.", "Learned potentials relaxed some other structures of this formula and put them higher, and DFT didn't calculate them, so one may still be lower.", "In r²SCAN, a gap as narrow as this crystal's is often half the real one, or less."]}, "run_times": {"this_property": ["Our DFT code, r²SCAN single point (12 atoms, 45 k-points): 7 s on 4 vCPUs (AMD EPYC).", "Our DFT code, HSE06 single point with band energies, 2 runs (12 atoms, 54 k-points, bands at 4 k-points): 96 s to 2.0 min each on 16 vCPUs (AMD EPYC).", "Our DFT code, r²SCAN single point with band energies (12 atoms, 72 k-points, bands at 4 k-points): 12 s on 4 vCPUs (AMD EPYC).", "Our DFT code, r²SCAN DFPT permittivity and Born charges with their ground state (12 atoms, 45 k-points): 3.3 min on 16 vCPUs (AMD EPYC).", "Our DFT code, r²SCAN DFPT Γ-point phonons with their ground state (12 atoms, 45 k-points): 9.2 min on 16 vCPUs (AMD EPYC).", "pydefect, finite-size charge corrections, 8 runs: 1 to 3 s each on 4 vCPUs, summing to 13 s.", "Its runs, timed or not, include those on the perfect crystal, and the semilocal search for the defect's structures."]}}